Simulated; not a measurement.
{"formula": "HfFeB4", "space_group": "Pbam", "property": "electric field gradients and quadrupole couplings", "method": {"name": "r²SCAN", "program": "dft", "known_error": "In our tests on 74 crystals, none a known magnet or with a U, 83 quadrupole couplings lay typically 10% from the measured ones, but small ones can be far off, and in four salts with nearly degenerate d orbitals Fe's Mössbauer splittings were mostly 1.6 to 3 times too large."}, "notes": ["The gradients are for atoms at rest. Vzz is the tensor's principal value of largest size. A coupling is the size of eQVzz/h, for the isotope's tabulated quadrupole moment Q (Stone, IAEA, INDC(NDS)-0833, 2021). A site's number counts its element's sites in the structure's order.", "Spin–orbit coupling is left out, which can move the gradients at and beside Hf. In our tests it moved some heavy elements' by next to nothing, and Bi's in Bi₂Se₃ by over half.", "The gradients are those of the magnetic state, whose order, uneven filling of the orbitals or slight distortion can give a site a gradient or an asymmetry that the structure's symmetry forbids. Where it makes a site's atoms differ, the largest is given. An NQR line leaves out the hyperfine field of that order, which would split it.", "The remaining notes are on the crystal's structure and ground state.", "r²SCAN puts the magnetic metals Cr, Fe and Co too low in energy beside many of their compounds, so one that has been made can seem unstable, most of all where that element is among its competing phases.", "r²SCAN can give a metal moments that are too large, or that the real one lacks, and can choose the wrong order."], "caution": "Some of these results are doubtful; see the notes after them.", "values": {"sites": {"Hf": {"Vzz_1e21_V_per_m2": -5.19, "asymmetry": 0.32, "isotope": "177Hf", "quadrupole_coupling_size_MHz": 423, "highest_NQR_line_MHz": 89.6}, "Fe": {"Vzz_1e21_V_per_m2": 0.31, "asymmetry": 0.89}, "B1": {"Vzz_1e21_V_per_m2": -0.7, "asymmetry": 0.38, "Vzz_axis": "at 37° to its shortest bond (to B)", "isotope": "11B", "quadrupole_coupling_size_MHz": 0.684, "highest_NQR_line_MHz": 0.35}, "B2": {"Vzz_1e21_V_per_m2": 0.75, "asymmetry": 0.28, "Vzz_axis": "along c", "isotope": "11B", "quadrupole_coupling_size_MHz": 0.737, "highest_NQR_line_MHz": 0.373}, "B3": {"Vzz_1e21_V_per_m2": -0.82, "asymmetry": 0.69, "Vzz_axis": "at 17° to its shortest bond (to B)", "isotope": "11B", "quadrupole_coupling_size_MHz": 0.801, "highest_NQR_line_MHz": 0.431}, "B4": {"Vzz_1e21_V_per_m2": -0.63, "asymmetry": 0.21, "Vzz_axis": "towards a neighbouring B", "isotope": "11B", "quadrupole_coupling_size_MHz": 0.617, "highest_NQR_line_MHz": 0.311}}}, "structure": {"cell": {"a": 5.734, "b": 11.118, "c": 3.245}, "sites": [["Hf", "4g", 0.1278, 0.151, 0], ["Fe", "4g", 0.1331, 0.4099, 0], ["B", "4h", 0.0241, 0.6934, 0.5], ["B", "4h", 0.1149, 0.5475, 0.5], ["B", "4h", 0.1338, 0.9679, 0.5], ["B", "4h", 0.211, 0.8135, 0.5]], "relaxed_in": "r²SCAN", "starting_structure": "a calculated one from the Alexandria database"}, "ground_state": {"method": "r²SCAN", "program": "dft", "energy_above_hull_meV_per_atom": 14, "magnetic_order": "antiferromagnetic"}, "notes_on_the_results": {"notes": ["By Löwdin's projections, B1's p orbital along the axis of Vzz holds 0.90 electrons, and the two across it 0.88 each on average; B2's p orbital along the axis of Vzz holds 0.91 electrons, and the two across it 0.89 each on average; B3's p orbital along the axis of Vzz holds 0.91 electrons, and the two across it 0.88 each on average. These counts move charge from anions to cations, so they compare only between sites with like neighbours, and to about 0.03 electron. In our tests an imbalance of under 0.2 electron followed the gradient poorly.", "At Hf and Fe, a coarser mesh of k-points may change the gradient by up to a quarter, or by 0.04 × 10²¹ V/m² where it is small.", "Where the asymmetry is near 1, Vzz's sign and axis say little."]}, "run_times": {"this_property": ["r²SCAN single point with electric field gradients, 2 runs (48 atoms, spin-polarised): 1.9 min (144 k-points) and 2.0 min (252 k-points) on 16 vCPUs (Intel Xeon).", "r²SCAN single point (48 atoms, 240 k-points, spin-polarised): 2.6 min on 16 vCPUs (Intel Xeon).", "Together these used 1.7 vCPU-hours."]}}